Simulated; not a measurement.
{"formula": "Li3Cr4O8", "space_group": "R-3m", "property": "band gap", "method": {"name": "HSE06, without phonons or spin–orbit coupling", "program": "dft", "known_error": "In our tests on 44 magnetic insulators of 3d metals, HSE06 missed the measured gap, mostly an edge of absorption, by 0.7 eV on average, and was usually too wide."}, "notes": ["Whether the gap is direct is judged in the zone of the magnetic cell, which is twice as large as the crystal's primitive cell and folds its bands.", "HSE06 can hold up moments and open a false gap in a compound that is really a metal, as many with one d electron or a mixed valence are.", "The remaining notes are on the crystal's structure and ground state.", "r²SCAN+U can choose the wrong magnetic order, or give one to a crystal that really has none."], "caution": "The crystal's structure or ground state is in some doubt; see the notes after the results.", "structure": {"cell": {"a": 5.794, "c": 14.407}, "sites": [["Li", "9d", 0.5, 0, 0.5], ["Cr", "3a", 0, 0, 0], ["Cr", "9e", 0.5, 0, 0], ["O", "6c", 0, 0, 0.2582], ["O", "18h", 0.1607, 0.8393, 0.0718]], "relaxed_in": "r²SCAN+U (U = 1 eV on Cr)", "starting_structure": "a calculated one from the Materials Project"}, "values": {"band_gap_eV": 2.01, "gap_type": "indirect", "least_direct_gap_eV": 2.05, "sizes_of_the_largest_moments_within_atomic_spheres_μB": {"Cr": 2.44}}, "ground_state": {"method": "r²SCAN+U", "program": "dft", "energy_above_hull_meV_per_atom": 40, "band_gap_eV": 0.48, "magnetic_order": "antiferromagnetic"}, "notes_on_the_results": {"notes": ["The remaining notes are on the crystal's structure and ground state.", "In its magnetic order, a distortion shifts atoms by up to 0.03 Å, which is averaged out in the structure that is given."]}, "run_times": {"this_property": ["HSE06 single point with band energies (30 atoms, 24 k-points, bands at 4 k-points, spin-polarised): 81 s on 16 vCPUs (Intel Xeon)."]}}